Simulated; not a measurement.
{"subject": "A step of wet etching: the Si–C bond of SiF₃–CH₃, attacked in water by F⁻, with 1 further water molecule", "context": "The cluster is a free molecule that stands for one site of a low-k organosilicate, with no lattice to hold it. The etchant is met in ammonium fluoride and buffered HF. Clusters and etchants are crossed systematically, so this needn't be a workable etch, and one step's rate isn't a film's etch rate.", "cluster_smiles": "F[Si:1](F)(F)[CH3:2]", "etchant_smiles": "[F-:3]", "numbered_atoms": "1 is the centre, 2 leaves it, and 3 or an atom like it attacks. Protons on N, O, S and halogens are free to move, so the names are of the starting forms.", "total_charge": -1, "method": {"search": "A learned potential (OrbMol-v2), with a correction for the solvent that we fitted to DFT, searched at random for the complexes, intermediates and saddles, with protons passing directly or by way of the other molecules. It kept only paths on which the named etchant breaks the named bond, though a water may bind the centre too, and which leave the cluster's other bonds whole. So an attack by another of the molecules, on another bond or on a capping group may be faster. Most of that search ran on a quicker network that we taught to copy the potential, which then refined the lowest. All structures are closed shells, so no path by way of radicals, or of the solid's own electrons and holes, was searched.", "structures_and_vibrations": "B3LYP-D4 in PySCF, in a C-PCM continuum of water with SMD's radii (but at least 2 Å for metals), then converged the lowest candidates, followed each saddle downhill to both its ends by relaxations in short steps, and gave the vibrations, by differences of its forces. Its basis is def2-SVP on H to F, and def2-TZVP on heavier atoms without the main groups' f functions, with diffuse functions on N, chalcogens and halogens. Every structure, vibration and energy here is from DFT or beyond. ", "energies": "Final energies are single points by PySCF, in the def2-TZVPD basis with density fitting, in SMD's continuum of water at 25 °C, with SMD18's radii for Br and I and at least 2 Å for each metal. Elements past Kr have def2's scalar-relativistic core potentials, and there is no other relativity, no spin–orbit coupling and no counterpoise correction. The second continuum is C-PCM, with 1.2 times the van der Waals radii (1.32 Å for H, and at least 2.4 Å for metals) and no surface tensions. The values in a vacuum are on the same structures. There most ions with two or more negative charges don't bind their last electrons, which only the basis holds in. CCSD(T) is a composite estimate of its basis limit in a vacuum, with ωB97M-V's solvation energy added: Hartree–Fock in quadruple zeta, MP2's correlation extrapolated from triple and quadruple zeta (both by PySCF), and Psi4's DLPNO-CCSD(T) less its local MP2 in triple zeta, with its normal cut-offs, but for a tight one on pairs and looser ones on triples. The bases are jun-cc-pV(n+d)Z for H, B to F and Al to Cl, cc-pwCVnZ for the d block, and aug-cc-pwCVnZ less its highest diffuse shell for the heavier p block, with core potentials from Cu on. The d block's outer cores and the heavier p block's d shells are correlated, and other cores are frozen. On 14 small reactions of ours, the local approximation was 0.014 eV (0.6% of their mean size) from canonical CCSD(T) on average, and at most 0.04 eV (3%), and bound every complex a little too weakly.", "charges_and_bond_orders": "Charges, Wiberg's bond orders (both in intrinsic atomic orbitals) and frontier levels are ωB97M-V's in SMD. Atoms are numbered by their lines in that point's own structure, and angles are in degrees.", "free_energies": "A free energy adds to each method's energy the zero-point and thermal terms of a rigid rotor and harmonic oscillator, with Grimme's free-rotor entropy for soft modes, at 1 mol/L. Each state is the lowest arrangement that was found for it, with no symmetry number or entropy of conformers, so values are for one bond. Changes of conformer and of hydrogen bonds, the moves of protons away from an intermediate's centre or within the reactants' and products' complexes, and a metal's uptake of water are all taken to be fast.", "barriers_and_rates": "The barrier is the largest rise in free energy along the path, from the separate reactants, their complex, or any intermediate that is reached before that rise's top. B3LYP-D4, with estimated thermal terms, judges which minima off the path are so reached. But where such a minimum seemed deep enough to raise the barrier, and its way in lay within about 30 kJ/mol of that top, ωB97M-V at 25 °C settles it for all methods. Every method's barrier is along the path that is lowest by ωB97M-V, which needn't be its own lowest. Rates are Eyring's, with no tunnelling or recrossing. The continuum is that of pure water at 25 °C at every temperature, which is a rough stand-in for a hot or concentrated bath, and its own entropy is counted in the energy. Bringing molecules together costs a gas's entropy here, so a barrier from the separate reactants probably grows too fast with temperature, by roughly 15 kJ/mol in 100 K, and these rates give no reliable activation energy."}, "known_errors": "These calculations missed their check against measurements, in every method. On 31 measured rates of molecules in water, ωB97M-V's barriers are 13 kJ/mol (17%) off on average, which is over a hundredfold in rate. It orders 49 of 53 clearly different pairs of molecules' rates rightly, but its differences are about as far off as the measured ones are large. Against 19 etch rates of Si, Ge and their compounds, each taken as one site's barrier, it's 27 kJ/mol (30%) off, and orders only 16 of 21 clear pairs rightly, so it doesn't predict selectivities. Its 22 activation energies are 30 kJ/mol (51%) too low on average. No molecule tested an oxidation, fluoride's attack on Si, or any bond of Si or Ge but Si–O, and nothing tested HfO₂, ZrO₂, a low-k film or any III–V compound but AlN. The continuum alone hydrates a small ion too weakly, so with few waters the separate reactants lie too high, by tens of kJ/mol where there are none, and the levels above them are too low. The barrier can still be much higher, with so little water to carry a proton or hydrate the group that leaves. In our own tests, three new searches in place of the one, with an earlier and less thorough way of following them up, moved 102 barriers by 4 kJ/mol (6%) on average, 13 of them by over 10, and by at most 26. Converging and vibrating the structures again in a triple-zeta basis on every atom moved 21 smaller cases' barriers by 1.2 kJ/mol (1.4%) on average, and by at most 4. The forces leave out the grid's response. Adding it, on a finer grid, moved 34 structures' free energies by 0.3 kJ/mol on average (0.4% of a typical barrier), and by at most 3.", "separate_reactants": {"about": "The zero of every level is the cluster alone at 1 mol/L, and the etchant together with its waters at 1 mol/L, each in the continuum.", "cluster": {"centre": "Si2", "centre's_charge": 2.04, "centre's_neighbours": [{"atoms": "Si2–C1", "group": "CH₃, which leaves", "length_ang": 1.815, "bond_order": 0.85, "charge": -0.97}, {"atoms": "Si2–F3", "group": "F", "length_ang": 1.599, "bond_order": 0.65, "charge": -0.57, "hydrogen_bonds_accepted": 0, "angle_from_the_leaving_atom": 113}, {"atoms": "Si2–F4", "group": "F", "length_ang": 1.599, "bond_order": 0.65, "charge": -0.57, "hydrogen_bonds_accepted": 0, "angle_from_the_leaving_atom": 113}, {"atoms": "Si2–F5", "group": "F", "length_ang": 1.599, "bond_order": 0.65, "charge": -0.57, "hydrogen_bonds_accepted": 0, "angle_from_the_leaving_atom": 113}], "highest_filled_eV": -12.514, "lowest_empty_eV": 0.85}, "etchant_with_its_waters": {"molecules": "F⁻ + H₂O", "highest_filled_eV": -10.599}}, "mechanism": "associative: the centre takes a new group, and the bond breaks afterwards", "lowest_path_found": [{"point": "the reactants' complex", "molecules": "SiCH₃F₃ + F⁻ + H₂O", "free_energy_at_25_C_kJ_per_mol": {"ωB97M-V": 28.2, "PBE0-D3(BJ)": 28.6, "r²SCAN-D4": 26.1, "LC-ωPBE-D3(BJ)": 30.9, "CCSD(T)": 29.3, "ωB97M-V in C-PCM": 28.8}, "energy_without_thermal_terms_by_ωB97M-V_kJ_per_mol": -9.9, "centre": "Si2", "centre's_charge": 2.03, "centre's_neighbours": [{"atoms": "Si2–C5", "group": "CH₃, which leaves", "length_ang": 1.812, "bond_order": 0.85, "charge": -0.98}, {"atoms": "Si2–F1", "group": "F", "length_ang": 1.6, "bond_order": 0.65, "charge": -0.57, "hydrogen_bonds_accepted": 0, "angle_from_the_leaving_atom": 114}, {"atoms": "Si2–F3", "group": "F", "length_ang": 1.599, "bond_order": 0.65, "charge": -0.57, "hydrogen_bonds_accepted": 0, "angle_from_the_leaving_atom": 114}, {"atoms": "Si2–F4", "group": "F", "length_ang": 1.603, "bond_order": 0.65, "charge": -0.58, "hydrogen_bonds_accepted": 0, "angle_from_the_leaving_atom": 113}]}, {"point": "held point 1", "what": "No lower saddle was found for this part, in which Si2–F6 forms. In its place this is the structure relaxed with Si2–F6 held apart, from which DFT falls to the bonded side when it's let go.", "force_left_on_that_bond_eV_per_ang": 0.03, "free_energy_at_25_C_kJ_per_mol": {"ωB97M-V": 24.7, "PBE0-D3(BJ)": 26.8, "r²SCAN-D4": 22.3, "LC-ωPBE-D3(BJ)": 27.9, "CCSD(T)": 25.4, "ωB97M-V in C-PCM": 27.9}, "energy_without_thermal_terms_by_ωB97M-V_kJ_per_mol": -12.4, "note": "By ωB97M-V, with the thermal terms, it lies under a neighbouring minimum, and so is no barrier from that side.", "centre": "Si2", "centre's_charge": 2.02, "centre's_neighbours": [{"atoms": "Si2–C5", "group": "CH₃, which leaves", "length_ang": 1.815, "bond_order": 0.85, "charge": -0.97}, {"atoms": "Si2–F1", "group": "F", "length_ang": 1.607, "bond_order": 0.64, "charge": -0.58, "hydrogen_bonds_accepted": 0, "angle_from_the_leaving_atom": 111}, {"atoms": "Si2–F3", "group": "F", "length_ang": 1.599, "bond_order": 0.65, "charge": -0.57, "hydrogen_bonds_accepted": 0, "angle_from_the_leaving_atom": 115}, {"atoms": "Si2–F4", "group": "F", "length_ang": 1.599, "bond_order": 0.65, "charge": -0.57, "hydrogen_bonds_accepted": 0, "angle_from_the_leaving_atom": 115}, {"atoms": "Si2–F6", "group": "F", "length_ang": 3.279, "bond_order": 0.03, "charge": -0.83, "hydrogen_bonds_accepted": 1, "angle_from_the_leaving_atom": 74}]}, {"point": "intermediate 1", "what": "an adduct", "molecules": "SiCH₃F₄⁻ + H₂O", "free_energy_at_25_C_kJ_per_mol": {"ωB97M-V": -45.7, "PBE0-D3(BJ)": -38.7, "r²SCAN-D4": -45.5, "LC-ωPBE-D3(BJ)": -39.1, "CCSD(T)": -46.8, "ωB97M-V in C-PCM": -46.8}, "energy_without_thermal_terms_by_ωB97M-V_kJ_per_mol": -88.9, "centre": "Si2", "centre's_charge": 1.96, "centre's_neighbours": [{"atoms": "Si2–C5", "group": "CH₃, which leaves", "length_ang": 1.862, "bond_order": 0.78, "charge": -0.95}, {"atoms": "Si2–F1", "group": "F", "length_ang": 1.71, "bond_order": 0.51, "charge": -0.66, "hydrogen_bonds_accepted": 0, "angle_from_the_leaving_atom": 95}, {"atoms": "Si2–F3", "group": "F", "length_ang": 1.649, "bond_order": 0.59, "charge": -0.61, "hydrogen_bonds_accepted": 0, "angle_from_the_leaving_atom": 122}, {"atoms": "Si2–F4", "group": "F", "length_ang": 1.749, "bond_order": 0.46, "charge": -0.63, "hydrogen_bonds_accepted": 1, "angle_from_the_leaving_atom": 92}, {"atoms": "Si2–F6", "group": "F", "length_ang": 1.651, "bond_order": 0.59, "charge": -0.61, "hydrogen_bonds_accepted": 0, "angle_from_the_leaving_atom": 122}]}, {"point": "saddle 1", "what": "Between the two ends of its descents, Si2–O7 forms.", "unstable_mode_per_cm": "40i", "that_mode_mostly_changes": ["Si2–O7"], "free_energy_at_25_C_kJ_per_mol": {"ωB97M-V": -13.1, "PBE0-D3(BJ)": 0.3, "r²SCAN-D4": -10.7, "LC-ωPBE-D3(BJ)": -2.3, "CCSD(T)": -9.4, "ωB97M-V in C-PCM": -15.4}, "energy_without_thermal_terms_by_ωB97M-V_kJ_per_mol": -61.9, "centre": "Si2", "centre's_charge": 1.92, "centre's_neighbours": [{"atoms": "Si2–C5", "group": "CH₃, which leaves", "length_ang": 1.894, "bond_order": 0.74, "charge": -0.93}, {"atoms": "Si2–F1", "group": "F", "length_ang": 1.713, "bond_order": 0.5, "charge": -0.66, "hydrogen_bonds_accepted": 0, "angle_from_the_leaving_atom": 92}, {"atoms": "Si2–F3", "group": "F", "length_ang": 1.692, "bond_order": 0.54, "charge": -0.63, "hydrogen_bonds_accepted": 0, "angle_from_the_leaving_atom": 162}, {"atoms": "Si2–F4", "group": "F", "length_ang": 1.712, "bond_order": 0.5, "charge": -0.66, "hydrogen_bonds_accepted": 0, "angle_from_the_leaving_atom": 92}, {"atoms": "Si2–F6", "group": "F", "length_ang": 1.667, "bond_order": 0.55, "charge": -0.63, "hydrogen_bonds_accepted": 0, "angle_from_the_leaving_atom": 102}, {"atoms": "Si2–O7", "group": "OH₂", "length_ang": 2.45, "bond_order": 0.15, "charge": -0.74, "hydrogen_bonds_accepted": 0, "angle_from_the_leaving_atom": 85}], "other_imaginary_modes_counted_as_real_per_cm": ["25i"]}, {"point": "intermediate 2", "what": "an adduct", "molecules": "SiCH₅OF₄⁻", "free_energy_at_25_C_kJ_per_mol": {"ωB97M-V": -13.2, "PBE0-D3(BJ)": 0.6, "r²SCAN-D4": -10.6, "LC-ωPBE-D3(BJ)": -2.5, "CCSD(T)": -8.9, "ωB97M-V in C-PCM": -14.9}, "energy_without_thermal_terms_by_ωB97M-V_kJ_per_mol": -63.1, "centre": "Si2", "centre's_charge": 1.92, "centre's_neighbours": [{"atoms": "Si2–C5", "group": "CH₃, which leaves", "length_ang": 1.897, "bond_order": 0.73, "charge": -0.93}, {"atoms": "Si2–F1", "group": "F", "length_ang": 1.674, "bond_order": 0.54, "charge": -0.64, "hydrogen_bonds_accepted": 0, "angle_from_the_leaving_atom": 100}, {"atoms": "Si2–F3", "group": "F", "length_ang": 1.716, "bond_order": 0.49, "charge": -0.66, "hydrogen_bonds_accepted": 0, "angle_from_the_leaving_atom": 92}, {"atoms": "Si2–F4", "group": "F", "length_ang": 1.712, "bond_order": 0.5, "charge": -0.66, "hydrogen_bonds_accepted": 0, "angle_from_the_leaving_atom": 92}, {"atoms": "Si2–F6", "group": "F", "length_ang": 1.699, "bond_order": 0.53, "charge": -0.64, "hydrogen_bonds_accepted": 0, "angle_from_the_leaving_atom": 165}, {"atoms": "Si2–O7", "group": "OH₂", "length_ang": 2.312, "bond_order": 0.19, "charge": -0.72, "hydrogen_bonds_accepted": 0, "angle_from_the_leaving_atom": 87}]}, {"point": "saddle 2", "what": "Between the two ends of its descents, Si2–C5 breaks and H12 moves from O7 to C5.", "unstable_mode_per_cm": "1479i", "that_mode_mostly_changes": ["C5–H12", "O7–H12"], "free_energy_at_25_C_kJ_per_mol": {"ωB97M-V": 83.8, "PBE0-D3(BJ)": 86.2, "r²SCAN-D4": 68.8, "LC-ωPBE-D3(BJ)": 89.2, "CCSD(T)": 91.9, "ωB97M-V in C-PCM": 81.2}, "energy_without_thermal_terms_by_ωB97M-V_kJ_per_mol": 37.0, "centre": "Si2", "centre's_charge": 1.98, "centre's_neighbours": [{"atoms": "Si2–C5", "group": "CH₃, which leaves", "length_ang": 2.15, "bond_order": 0.37, "charge": -0.92}, {"atoms": "Si2–F1", "group": "F", "length_ang": 1.688, "bond_order": 0.51, "charge": -0.65, "hydrogen_bonds_accepted": 0, "angle_from_the_leaving_atom": 89}, {"atoms": "Si2–F3", "group": "F", "length_ang": 1.676, "bond_order": 0.55, "charge": -0.63, "hydrogen_bonds_accepted": 0, "angle_from_the_leaving_atom": 174}, {"atoms": "Si2–F4", "group": "F", "length_ang": 1.696, "bond_order": 0.51, "charge": -0.65, "hydrogen_bonds_accepted": 0, "angle_from_the_leaving_atom": 89}, {"atoms": "Si2–F6", "group": "F", "length_ang": 1.673, "bond_order": 0.54, "charge": -0.63, "hydrogen_bonds_accepted": 0, "angle_from_the_leaving_atom": 90}, {"atoms": "Si2–O7", "group": "OH₂", "length_ang": 1.875, "bond_order": 0.4, "charge": -0.82, "hydrogen_bonds_accepted": 0, "angle_from_the_leaving_atom": 79}], "other_changing_bonds": [{"atoms": "C5–H12", "length_ang": 1.415, "bond_order": 0.36}, {"atoms": "O7–H12", "length_ang": 1.228, "bond_order": 0.39}]}, {"point": "the products' complex", "molecules": "SiHOF₄⁻ + CH₄", "free_energy_at_25_C_kJ_per_mol": {"ωB97M-V": -142.5, "PBE0-D3(BJ)": -130.4, "r²SCAN-D4": -146.3, "LC-ωPBE-D3(BJ)": -133.4, "CCSD(T)": -147.0, "ωB97M-V in C-PCM": -148.8}, "energy_without_thermal_terms_by_ωB97M-V_kJ_per_mol": -186.6, "centre": "Si2", "centre's_charge": 2.05, "centre's_neighbours": [{"atoms": "Si2–C5", "group": "CH₄, which leaves", "length_ang": 4.011, "bond_order": 0, "charge": -0.67}, {"atoms": "Si2–F1", "group": "F", "length_ang": 1.641, "bond_order": 0.59, "charge": -0.61, "hydrogen_bonds_accepted": 0}, {"atoms": "Si2–F3", "group": "F", "length_ang": 1.64, "bond_order": 0.59, "charge": -0.61, "hydrogen_bonds_accepted": 0}, {"atoms": "Si2–F4", "group": "F", "length_ang": 1.689, "bond_order": 0.52, "charge": -0.65, "hydrogen_bonds_accepted": 0}, {"atoms": "Si2–F6", "group": "F", "length_ang": 1.703, "bond_order": 0.51, "charge": -0.66, "hydrogen_bonds_accepted": 0}, {"atoms": "Si2–O7", "group": "OH", "length_ang": 1.662, "bond_order": 0.72, "charge": -0.93, "hydrogen_bonds_accepted": 0}]}], "barrier": {"at_25_C_kJ_per_mol": {"ωB97M-V": 129.6, "PBE0-D3(BJ)": 124.9, "r²SCAN-D4": 114.3, "LC-ωPBE-D3(BJ)": 128.3, "CCSD(T)": 138.7, "ωB97M-V in C-PCM": 128.0}, "range_over_the_methods_kJ_per_mol": 24.4, "that_range_as_percent_of_ωB97M-V's_barrier": 19, "by_ωB97M-V_it_runs": "from intermediate 1 to saddle 2", "its_parts_by_ωB97M-V_kJ_per_mol": {"energy_in_a_vacuum": 150.8, "the_continuum": -25.0, "zero_point_energy": -6.0, "thermal_enthalpy": -6.6, "minus_T_times_entropy": 16.3}, "the_same_rise_by_the_structures'_B3LYP-D4_kJ_per_mol": 145.2}, "rates": [{"celsius": 25, "barrier_by_ωB97M-V_kJ_per_mol": 129.6, "log10_of_the_rate_per_second_with_1_mol_per_L_of_etchant": {"ωB97M-V": -9.9, "PBE0-D3(BJ)": -9.1, "r²SCAN-D4": -7.2, "LC-ωPBE-D3(BJ)": -9.7, "CCSD(T)": -11.5, "ωB97M-V in C-PCM": -9.6}, "log10_of_the_dilute_rate_constant_from_the_separate_reactants_by_ωB97M-V_L_per_mol_s": -1.9}, {"celsius": 80, "barrier_by_ωB97M-V_kJ_per_mol": 131.8, "log10_of_the_rate_per_second_with_1_mol_per_L_of_etchant": {"ωB97M-V": -6.6, "PBE0-D3(BJ)": -5.9, "r²SCAN-D4": -4.4, "LC-ωPBE-D3(BJ)": -6.4, "CCSD(T)": -8.0, "ωB97M-V in C-PCM": -6.4}}], "other_minima": [{"point": "intermediate 3", "what": "an adduct", "molecules": "SiCH₄OF₃⁻ + HF", "free_energy_at_25_C_kJ_per_mol": {"ωB97M-V": -19.4, "PBE0-D3(BJ)": -16.5, "r²SCAN-D4": -20.7, "LC-ωPBE-D3(BJ)": -16.6, "CCSD(T)": -18.7, "ωB97M-V in C-PCM": -27.3}, "energy_without_thermal_terms_by_ωB97M-V_kJ_per_mol": -65.9, "centre": "Si2", "centre's_charge": 1.93, "centre's_neighbours": [{"atoms": "Si2–C5", "group": "CH₃, which leaves", "length_ang": 1.866, "bond_order": 0.77, "charge": -0.94}, {"atoms": "Si2–F1", "group": "F", "length_ang": 1.735, "bond_order": 0.47, "charge": -0.67, "hydrogen_bonds_accepted": 0, "angle_from_the_leaving_atom": 92}, {"atoms": "Si2–F3", "group": "F", "length_ang": 1.715, "bond_order": 0.49, "charge": -0.67, "hydrogen_bonds_accepted": 0, "angle_from_the_leaving_atom": 95}, {"atoms": "Si2–F4", "group": "F", "length_ang": 1.654, "bond_order": 0.59, "charge": -0.61, "hydrogen_bonds_accepted": 0, "angle_from_the_leaving_atom": 119}, {"atoms": "Si2–O7", "group": "OH", "length_ang": 1.707, "bond_order": 0.64, "charge": -0.83, "hydrogen_bonds_accepted": 1, "angle_from_the_leaving_atom": 123}]}], "net_reaction": {"about": "That bond's reaction with the neutral reagent, between separate molecules in the continuum with no explicit water, each at 1 mol/L but for water, which is pure. Against eight measured equilibria, ωB97M-V's net reactions are 28 kJ/mol (109%) too favourable for the four in which HF replaces a borate's OH, and 6 (47%) off on average for the rest. Against the NBS tables (Wagman et al., J. Phys. Chem. Ref. Data 11, Suppl. 2, 1982), ωB97M-V in SMD hydrates a lone HF 14 kJ/mol (43%) too weakly, and a water 4 kJ/mol (16%) too strongly, which by itself makes the side with HF too high.", "smiles": "C[Si](F)(F)F + F >> C + F[Si](F)(F)F", "free_energy_at_25_C_kJ_per_mol": {"ωB97M-V": -93.1, "PBE0-D3(BJ)": -87.0, "r²SCAN-D4": -101.4, "LC-ωPBE-D3(BJ)": -85.7, "CCSD(T)": -99.3, "ωB97M-V in C-PCM": -100.1}, "energy_without_thermal_terms_by_ωB97M-V_kJ_per_mol": -92.0}, "other_saddles_or_held_points": {"about": "These are the structures' own B3LYP-D4 energies, with no thermal terms, above the reactants' complex. None is on the paths above.", "list": [{"between": ["the reactants' complex", "intermediate 3"], "is_a_saddle": false, "energy_kJ_per_mol": 0.6, "changing_bonds_ang": ["Si–O 3.37"]}, {"between": ["the products' complex", "intermediate 3"], "is_a_saddle": true, "energy_kJ_per_mol": 94.1, "changing_bonds_ang": ["Si–C 2.14", "Si–F 2.55", "C–H 1.29", "F–H 1.27"]}]}, "starts_in_the_search": 42048, "series": ["Si–CH₃, with OH or F on the centre, in which what changes is the number of F groups on the centre", "SiF₃ bound to an organic group, in which what changes is the group that leaves", "SiF₃ bound to a bridging C, in which what changes is the group that leaves", "SiF₃–CH₃ with each etchant"], "structures_ang": {"the separate cluster": ["C -0.373 -0.771 -0.523", "Si 0.302 0.623 0.422", "F 0.434 0.323 1.987", "F 1.766 1.061 -0.048", "F -0.587 1.948 0.321", "H 0.281 -1.651 -0.417", "H -0.444 -0.506 -1.590", "H -1.378 -1.027 -0.152"], "the reactants' complex": ["F 1.363 -0.425 -1.449", "Si 0.670 0.916 -0.918", "F 1.576 1.425 0.298", "F 0.924 1.987 -2.083", "C -1.083 0.724 -0.501", "F -1.409 -1.492 1.928", "O 1.061 -1.613 1.575", "H -1.206 -0.014 0.311", "H -1.495 1.692 -0.175", "H -1.641 0.384 -1.388", "H 1.194 -2.010 0.703", "H 0.046 -1.572 1.699"], "held point 1": ["F -0.964 -2.563 1.066", "Si -0.225 -1.147 0.887", "F -1.306 -0.088 1.403", "F 0.936 -1.180 1.986", "C 0.346 -0.906 -0.819", "F 1.225 1.793 0.827", "O -0.614 2.598 -0.654", "H 0.993 -1.746 -1.117", "H -0.517 -0.865 -1.501", "H 0.910 0.035 -0.883", "H -0.923 1.823 -1.144", "H 0.138 2.247 -0.051"], "intermediate 1": ["F 0.082 -1.649 -1.755", "Si 0.078 -0.423 -0.565", "F -0.625 -1.481 0.487", "F -0.146 0.816 0.650", "C 1.920 -0.154 -0.590", "F -0.940 0.453 -1.525", "O -2.586 1.233 1.800", "H 2.460 -0.935 -1.144", "H 2.320 -0.097 0.434", "H 2.132 0.817 -1.070", "H -1.712 1.067 1.388", "H -2.981 0.353 1.890"], "saddle 1": ["F 0.041 1.758 0.357", "Si -0.198 0.430 -0.699", "F 1.098 1.047 -1.595", "F -0.057 -0.971 -1.672", "C -1.204 -0.509 0.602", "F -1.403 1.149 -1.600", "O 1.766 -0.490 0.440", "H -1.913 -1.197 0.114", "H -0.572 -1.113 1.271", "H -1.783 0.186 1.232", "H 2.513 0.058 0.154", "H 1.711 -0.347 1.398"], "intermediate 2": ["F -2.137 -0.839 0.592", "Si -0.538 -0.567 0.179", "F -0.814 -0.487 -1.513", "F 0.078 -0.772 1.763", "C -0.481 1.325 0.313", "F -0.175 -2.209 -0.064", "O 1.698 -0.463 -0.401", "H -1.293 1.772 -0.284", "H 0.465 1.753 -0.055", "H -0.608 1.656 1.356", "H 1.856 0.160 -1.129", "H 1.948 -1.330 -0.757"], "saddle 2": ["F 1.422 -0.544 -1.209", "Si 0.563 0.614 -0.332", "F 1.021 1.818 -1.404", "F -0.419 1.709 0.513", "C -0.203 -0.968 0.907", "F 1.831 0.842 0.734", "O -0.944 0.099 -1.323", "H 0.672 -1.629 0.956", "H -0.349 -0.448 1.863", "H -1.074 -1.649 0.806", "H -1.688 0.714 -1.218", "H -0.833 -0.558 -0.292"], "the products' complex": ["F -1.653 2.719 1.162", "Si -1.031 1.327 0.557", "F -1.215 -0.001 1.502", "F -2.511 0.992 -0.184", "C 1.119 -1.885 -0.514", "F 0.439 1.659 1.349", "O -0.287 1.285 -0.928", "H 1.366 -1.298 0.383", "H 1.552 -1.398 -1.399", "H 1.529 -2.900 -0.415", "H 0.026 -1.937 -0.624", "H 0.668 1.435 -0.889"], "intermediate 3": ["F 1.734 -0.741 -0.616", "Si 0.163 -0.004 -0.593", "F -1.280 0.924 -0.582", "F 0.399 0.441 -2.169", "C -0.681 -1.630 -0.237", "F -0.307 2.918 1.793", "O 0.736 1.036 0.633", "H -1.778 -1.562 -0.244", "H -0.367 -2.391 -0.969", "H -0.363 -1.995 0.755", "H 1.643 0.857 0.923", "H 0.100 2.148 1.307"]}, "run_times": ["search by a learned potential (OrbMol-v2) plus a model of solvation, 3 runs (12 atoms): 827 to 1,100 s each on 16 vCPUs (AMD EPYC).", "convergence of saddles, with the descents to their ends, by B3LYP-D4 in C-PCM water, in PySCF, 14 runs (12 atoms): 187 to 447 s each on 4 vCPUs (AMD EPYC, Intel Xeon).", "relaxation of the lowest candidates by B3LYP-D4 in C-PCM water, in PySCF, 13 runs (2 to 12 atoms): 12 to 314 s each on 4 vCPUs (AMD EPYC, Intel Xeon).", "vibrations by B3LYP-D4 in C-PCM water, in PySCF, 13 runs (2 to 12 atoms): 7 to 326 s each on 4 vCPUs (AMD EPYC).", "def2-TZVPD single points in PySCF, in four functionals in SMD water, and in ωB97M-V also in C-PCM and a vacuum, 14 runs (2 to 12 atoms): 11 to 233 s each on 4 vCPUs (AMD EPYC, Intel Xeon).", "search by a learned potential (OrbMol-v2) plus a model of solvation, 5 runs (2 to 8 atoms): 11 to 22 s each on 4 vCPUs (AMD EPYC, Intel Xeon)."]}